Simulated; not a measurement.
{"formula": "SmOF", "space_group": "R-3m", "property": "point defect", "of": {"defect": "N on O's site"}, "method": {"name": "HSE06 supercell at one k-point, with the atoms held where r²SCAN left them after a search in PBEsol, and corrected for its size", "program": "VASP 6.6.1, with our DFT code for the band gap and the permittivities, and pydefect 0.10.1 for the correction"}, "notes": ["Charges from +3 to −1 were calculated, in a supercell of 66 atoms whose images lie 10.3 Å apart. There, at one mean-value k-point, away from Γ, VASP relaxed 20 defect structures with PBEsol, and then, with r²SCAN, the best at each charge that the defect held. A relaxation stops, often at its first step in the second functional, once it is predicted to gain under 4 meV more in the first or 8 meV in the second, and that gain is counted. One that runs out of steps may have up to 50 meV left. The size correction (after Kumagai and Oba) uses a static permittivity of 11.7 to 12.7 by axis.", "The remaining notes are on the crystal's structure and ground state.", "Sm is calculated as trivalent, with its 4f electrons held in the core, so their moment and levels are left out. Its PAW file is pslibrary's, regenerated with an added f projector that was set by agreement with VASP.", "Sm's empty 4f level may really lie below the conduction band, and narrow the gap.", "The gap in r²SCAN is usually too narrow, unless a real 4f level lies inside it."], "caution": "Some of these results are doubtful; see the notes after them.", "structure": {"cell": {"a": 3.898, "c": 19.401}, "sites": [["Sm", "6c", 0, 0, 0.2419], ["O", "6c", 0, 0, 0.1215], ["F", "6c", 0, 0, 0.3697]], "relaxed_in": "r²SCAN", "starting_structure": "a calculated one from the Materials Project"}, "values": {"host_band_gap_eV": 6.24, "stable_charges": [3, 2, 0, -1], "further_charges_may_be_stable": true, "transition_levels": [{"charges": "+3/+2", "above_valence_band_eV": 1.38, "below_conduction_band_eV": 4.86}, {"charges": "+2/0", "above_valence_band_eV": 2.13, "below_conduction_band_eV": 4.11}, {"charges": "0/-1", "above_valence_band_eV": 2.28, "below_conduction_band_eV": 3.96}]}, "ground_state": {"method": "r²SCAN", "program": "our DFT code", "energy_above_hull_meV_per_atom": 0, "magnetic_order_without_4f_moments": "none"}, "notes_on_the_results": {"notes": ["VASP then ran HSE06 on five of the defect's structures and on the perfect cell, with the atoms held. Those are the states that were stable in r²SCAN or might become so, and the hybrid hasn't tested any other charge. The valence-band top is the perfect cell's highest level, moved by r²SCAN's step from its k-point to the true top, and the gap of 6.2 eV is HSE06's by our DFT code. The 4f electrons of Sm are held in the core, so any band edge, level or trapping that they would bring is left out.", "As the Fermi level rises through the gap, the defect's charge goes from +3 to +2, then 0, then −1. (+3/+2) lies 1.38 eV above the valence-band top and 4.86 eV below the conduction-band bottom. (+2/0) lies 2.13 eV above the valence-band top and 4.11 eV below the conduction-band bottom. It takes more than one electron at once (negative U), and there the charge +1 lies 0.58 eV higher. (0/−1) lies 2.28 eV above the valence-band top and 3.96 eV below the conduction-band bottom.", "Counting from the valence-band top, the study from r²SCAN's energies, in the same gap, has (+3/+2) at 1.32 eV; (+2/0) at 1.90 eV; (0/−1) at 2.32 eV.", "At a charge of −1, it has 4 Sm at 2.27 Å and 3 F at 2.87 Å, where O had 4 Sm at 2.33 Å and 3 F at 2.79 Å. At a charge of 0, with one unpaired electron and 76% of the atoms' spin on one N, it has 4 Sm at 2.37 Å, 1 O at 2.76 Å and 3 F at 2.77 to 2.84 Å, where O had 4 Sm at 2.33 Å, 3 F at 2.79 Å and 1 O at 2.85 Å. At a charge of +2, with one unpaired electron and 87% of the atoms' spin on one N and one O, it has 1 O at 1.40 Å, 2 Sm at 2.40 to 2.43 Å and 2 F at 2.83 Å, where O had 4 Sm at 2.33 Å and 3 F at 2.79 Å (of which 2 Sm are now 2.61 to 2.66 Å away and 1 F is now 3.00 Å away), and lies 0.4 Å off the site, and one O atom has moved 1.0 Å towards the defect's site. At a charge of +3, with two unpaired electrons and 89% of the atoms' spin on one N and one O, it has 1 O at 1.29 Å and 3 F at 2.72 to 2.84 Å, where O had 4 Sm at 2.33 Å and 3 F at 2.79 Å (of which 4 Sm are now 2.61 to 2.65 Å away), and lies 0.3 Å off the site, and one O atom has moved 1.3 Å towards the defect's site.", "At a charge of +3, HSE06 leaves a force of 1.3 eV/Å, net of any in the perfect cell, on an atom, so that state might gain up to some tenths of an eV by relaxing.", "No charge more positive than +3 was calculated, though it may reach one, so a level may be missing. Each charge's spin was chosen at a k-point that splits degenerate levels, and in PBEsol unless another came close there, so a higher one may be the true one. Only the nearest neighbours are listed, so longer bonds may be left out.", "HSE06 often makes so wide a gap too narrow, by a few tenths of an eV or, in the widest, by over 2 eV, so levels may lie further from one edge or both than is given, and one just inside the true gap may be missed."], "on_the_method": {"known_error": "Only two deep acceptors' levels were checked, which were 0.06 and 0.13 eV deeper than measured."}}, "run_times": {"this_property": ["Our DFT code, r²SCAN single point (6 atoms, 108 k-points): 3 s on 4 vCPUs (Intel Xeon 6975P-C).", "Our DFT code, HSE06 single point with band energies (6 atoms, 64 k-points, bands at 2 k-points): 18 s on 16 vCPUs (Intel Xeon).", "Our DFT code, r²SCAN single point with band energies (6 atoms, 256 k-points, bands at 4 k-points): 9 s on 4 vCPUs (Intel Xeon Platinum 8259CL).", "Our DFT code, r²SCAN DFPT Γ-point phonons, permittivity and Born charges with their ground state (6 atoms, 108 k-points): 70 s on 4 vCPUs (AMD EPYC).", "pydefect, finite-size charge corrections, 26 runs: 1 to 3 s each on 4 vCPUs (AMD EPYC), summing to 53 s.", "Its runs, timed or not, include those on the perfect crystal, and the semilocal search for the defect's structures."]}}